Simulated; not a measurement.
{"formula": "Mn2Pd3In", "space_group": "Cmmm", "property": "plasma frequency and Fermi velocity", "method": {"name": "r²SCAN", "program": "The DFT code and BoltzTraP2 26.3.1", "known_error": "In our tests on 28 metals, its plasma frequencies missed the measured ones by 13% in the median and were mostly too high, most of all in the magnets Fe and FeSn, at 1.7 and 2.6 times the measured."}, "notes": ["BoltzTraP2 interpolated the bands from 364 irreducible k-points. The sums over the Fermi surface are at 300 K, without spin–orbit coupling. The plasma frequency is Drude's, unscreened. All electrons are taken to have one mean free path λ, which isn't calculated. Correlations that make electrons heavier are left out.", "These are the figures of the magnetic order that is given, and can change much with that order.", "The remaining notes are on the crystal's structure and ground state.", "r²SCAN can give a metal moments that are too large, or that the real one lacks, and can choose the wrong order.", "r²SCAN's large moments on Mn made several metals' volumes over 5% too large in our tests."], "values": {"plasma_frequency_eV": 3.57, "rms_fermi_velocity_1e5_m_per_s": 5.11, "resistivity_times_mean_free_path_1e-16_ohm_m2": 21.8, "lowest_plasma_frequency_eV": 2.46, "highest_plasma_frequency_eV": 4.93, "resistivity_times_mean_free_path_along_best_axis_1e-16_ohm_m2": 12.4, "resistivity_times_mean_free_path_along_worst_axis_1e-16_ohm_m2": 41.8}, "structure": {"cell": {"a": 4.109, "b": 12.45, "c": 3.681}, "sites": [["Mn", "4i", 0, 0.3273, 0], ["Pd", "2c", 0.5, 0, 0.5], ["Pd", "4j", 0, 0.1699, 0.5], ["In", "2a", 0, 0, 0]], "relaxed_in": "r²SCAN", "starting_structure": "a calculated one from the Alexandria database"}, "ground_state": {"method": "r²SCAN", "program": "dft", "energy_above_hull_meV_per_atom": 23, "magnetic_order": "antiferromagnetic"}, "notes_on_the_results": {"notes": ["The plasma frequency is 4.93 eV along c, 2.80 along a and 2.46 along b, with a root mean square of 3.57. On their own k-mesh, these sums have 0.29 states per eV and atom at the Fermi level.", "The resistivity times λ is 12.4 × 10⁻¹⁶ Ω m² along c, 29.8 along a and 41.8 along b, with a harmonic mean of 21.8."]}, "run_times": {"this_property": ["r²SCAN single point with band energies, 3 runs (6 atoms, 864 k-points, spin-polarised): from 13 s (bands at 136 k-points) to 25 s (bands at 320 k-points) on 16 vCPUs, summing to 57 s.", "BoltzTraP2, band interpolation and Boltzmann transport, 2 runs (6 atoms, 8 bands): 10 s (364 irreducible k-points) and 11 s (136 irreducible k-points) on 4 vCPUs (AMD EPYC).", "Together these used 17 vCPU-minutes."]}}